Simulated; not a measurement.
{"formula": "Pd3Au12Zn", "space_group": "P4/mmm", "property": "Bader charges", "method": {"name": "r²SCAN, with Bader's analysis of the density", "program": "our DFT code", "known_error": "In our tests on over 100 crystals, our DFT code's and VASP's mean charges of an element differed by 0.01 e in the median, and by about 0.3 e at most, in perchlorates, where our DFT code's match a calculation with all the electrons."}, "notes": ["Sites are numbered by element in the order of the structure's list, and are given only where an element's atoms differ by 0.05 e or more.", "A Bader charge is not an oxidation state: in a salt it's usually smaller, and in an alloy it also counts how the atoms share the space.", "Our own script averages the atoms' charges, and gives any maximum of the density on a bond between two like atoms of a non-metal or metalloid to those atoms.", "Electrons between the atoms, as in an electride, count as an atom's unless the density has a maximum there.", "The values leave out spin–orbit coupling."], "values": {"mean_charges_e": {"Pd": 0.08, "Au": -0.08, "Zn": 0.72}, "charges_of_unlike_sites_e": {"Au1": -0.03, "Au2": -0.19, "Au3": -0.04, "Au4": -0.03, "Au5": -0.13}, "mean_basin_volumes_Å3": {"Pd": 15.4, "Au": 17.6, "Zn": 11.4}}, "structure": {"cell": {"a": 4.086, "c": 16.071}, "sites": [["Pd", "1a", 0, 0, 0], ["Pd", "2g", 0, 0, 0.2512], ["Au", "1c", 0.5, 0.5, 0], ["Au", "1d", 0.5, 0.5, 0.5], ["Au", "2h", 0.5, 0.5, 0.2508], ["Au", "4i", 0, 0.5, 0.1255], ["Au", "4i", 0, 0.5, 0.377], ["Zn", "1b", 0, 0, 0.5]], "relaxed_in": "r²SCAN", "starting_structure": "a calculated one from the Alexandria database"}, "ground_state": {"method": "r²SCAN", "program": "our DFT code", "energy_above_hull_meV_per_atom": 27, "magnetic_order": "none"}, "run_times": {"this_property": ["Our DFT code, r²SCAN single point with Bader charges (16 atoms, 768 k-points): 39 s on 16 vCPUs (Intel Xeon)."]}}